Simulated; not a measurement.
{"formula": "Sr2Mg6Ag3", "space_group": "P-62m", "property": "Bader charges", "method": {"name": "r²SCAN, with Bader's analysis of the density", "program": "our DFT code", "known_error": "In our tests on over 100 crystals, our DFT code's and VASP's mean charges of an element differed by 0.01 e in the median, and by about 0.3 e at most, in perchlorates, where our DFT code's match a calculation with all the electrons."}, "notes": ["Sites are numbered by element in the order of the structure's list, and are given only where an element's atoms differ by 0.05 e or more.", "A Bader charge is not an oxidation state: in a salt it's usually smaller, and in an alloy it also counts how the atoms share the space.", "Our own script averages the atoms' charges, and gives any maximum of the density on a bond between two like atoms of a non-metal or metalloid to those atoms.", "Electrons between the atoms, as in an electride, count as an atom's unless the density has a maximum there."], "structure": {"cell": {"a": 8.561, "c": 4.535}, "sites": [["Sr", "2c", "1/3", "2/3", 0], ["Mg", "3f", 0.2035, 0, 0], ["Mg", "3g", 0.7141, 0, 0.5], ["Ag", "3g", 0.3843, 0, 0.5]], "relaxed_in": "r²SCAN", "starting_structure": "a calculated one from the Alexandria database"}, "values": {"mean_charges_e": {"Sr": 1.36, "Mg": 0.79, "Ag": -2.49}, "charges_of_unlike_sites_e": {"Mg1": 0.5, "Mg2": 1.09}, "mean_basin_volumes_Å3": {"Sr": 22.2, "Mg": 16.2, "Ag": 48.8}}, "ground_state": {"method": "r²SCAN", "program": "our DFT code", "energy_above_hull_meV_per_atom": 93, "magnetic_order": "none"}, "run_times": {"this_property": ["Our DFT code, r²SCAN single point with Bader charges (11 atoms, 432 k-points): 55 s on 4 vCPUs (Intel Xeon)."]}}